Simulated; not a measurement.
{"formula": "Ag3HfF7", "space_group": "Cm", "property": "band gap", "method": {"name": "HSE06, without phonons or spin–orbit coupling, but for the values that name the coupling", "program": "dft", "known_error": "In our tests on nine compounds of Cu with an early transition metal, HSE06 was usually too wide, by 0.3 eV on average, and in two such oxides of Ag it was within 0.25."}, "notes": ["The change that spin–orbit coupling makes to the gap is from HSE06 made self-consistent with it.", "Coordinates of k are in the reciprocal axes of the conventional cell."], "values": {"band_gap_eV": 3.49, "gap_type": "direct", "valence_top_at": "Γ", "conduction_bottom_at": "Γ", "least_direct_gap_eV": 3.49, "band_gap_with_spin_orbit_eV": 3.39, "gap_type_with_spin_orbit": "indirect", "least_direct_gap_with_spin_orbit_eV": 3.43}, "structure": {"cell": {"a": 7.723, "b": 7.587, "c": 6.26, "beta": 119.99}, "sites": [["Ag", "2a", 0, 0, 0], ["Ag", "4b", 0.0086, 0.2142, 0.6043], ["Hf", "2a", 0.5547, 0, 0.1056], ["F", "2a", 0.3402, 0, 0.2049], ["F", "2a", 0.6288, 0, 0.8291], ["F", "2a", 0.8664, 0, 0.2779], ["F", "4b", 0.1432, 0.2883, 0.3343], ["F", "4b", 0.364, 0.1878, 0.8619]], "relaxed_in": "r²SCAN", "starting_structure": "a calculated one from the Alexandria database"}, "ground_state": {"method": "r²SCAN", "program": "dft", "energy_above_hull_meV_per_atom": 14, "band_gap_eV": 2.04, "band_gap_with_spin_orbit_eV": 1.95, "magnetic_order": "none"}, "notes_on_the_results": {"notes": ["The valence bands are as high at the zone-boundary point k = (0, 1, 0), to within 0.01 eV."]}, "run_times": {"this_property": ["HSE06 single point with band energies, 2 runs (11 atoms): 20 s (3×3×3 k-mesh, bands at 2 k-points) and 36 s (60 k-points, bands at 5 k-points) on 16 vCPUs (AMD EPYC).", "HSE06+SOC single point with band energies (11 atoms, 3×3×3 k-mesh, bands at 2 k-points): 2.7 min on 16 vCPUs (AMD EPYC).", "Together these used 58 vCPU-minutes."]}}